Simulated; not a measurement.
{"formula": "ZnS", "space_group": "P3m1", "property": "Pockels effect", "method": {"name": "r²SCAN perturbation theory for χ⁽²⁾, the Raman tensors, the Born charges and the vibrations at Γ, in a clamped cell at 0 K and at low optical frequency", "program": "The DFT code, with our own scripts for combining those by Veithen, Gonze and Ghosez's formula", "known_error": "In our tests on ten bulk crystals with gaps over 1.5 eV in r²SCAN, a main entry was typically 16% from the measured one and 0.6 to 1.3 times it, but three or four times off against films of AlN and GaN, and other entries were rougher."}, "notes": ["r is in Voigt's notation, with x along a and z along c. Symmetry gives the entries that aren't listed, and all change sign in the inverted crystal.", "Each largest value is over all polarisations of the light and directions of the field. The field's sense, which isn't given, is the one that makes r positive, and its parts' signs follow that.", "A field E changes the refractive index n by −n³rE/2.", "The remaining notes are on the crystal's structure and ground state.", "The gap in r²SCAN is typically 20 to 30% too narrow, by our tests."], "structure": {"cell": {"a": 3.809, "c": 43.622}, "sites": [["Zn", "1a", 0, 0, 0], ["Zn", "1a", 0, 0, 0.143], ["Zn", "1a", 0, 0, 0.2861], ["Zn", "1a", 0, 0, 0.5003], ["Zn", "1a", 0, 0, 0.7144], ["Zn", "1b", "1/3", "2/3", 0.0714], ["Zn", "1b", "1/3", "2/3", 0.2145], ["Zn", "1b", "1/3", "2/3", 0.3575], ["Zn", "1b", "1/3", "2/3", 0.6431], ["Zn", "1b", "1/3", "2/3", 0.8572], ["Zn", "1c", "2/3", "1/3", 0.4289], ["Zn", "1c", "2/3", "1/3", 0.5718], ["Zn", "1c", "2/3", "1/3", 0.7858], ["Zn", "1c", "2/3", "1/3", 0.9287], ["S", "1a", 0, 0, 0.0535], ["S", "1a", 0, 0, 0.1966], ["S", "1a", 0, 0, 0.3397], ["S", "1a", 0, 0, 0.5539], ["S", "1a", 0, 0, 0.7679], ["S", "1b", "1/3", "2/3", 0.125], ["S", "1b", "1/3", "2/3", 0.2681], ["S", "1b", "1/3", "2/3", 0.411], ["S", "1b", "1/3", "2/3", 0.6966], ["S", "1b", "1/3", "2/3", 0.9108], ["S", "1c", "2/3", "1/3", 0.4823], ["S", "1c", "2/3", "1/3", 0.6253], ["S", "1c", "2/3", "1/3", 0.8393], ["S", "1c", "2/3", "1/3", 0.9822]], "relaxed_in": "r²SCAN", "starting_structure": "a calculated one from the Materials Project"}, "values": {"largest_r_pm_per_V": 2.04, "largest_n3r_pm_per_V": 25.9, "largest_n3r_over_the_permittivity_along_the_field_pm_per_V": 3.01, "of_the_largest_r": {"light_polarised": "along c", "field": "along c", "electrons_part_pm_per_V": 1.55, "ions_part_pm_per_V": 0.5, "clamped_permittivity_along_the_field": 8.61, "vibrations_that_give_most": [{"frequency_cm-1": 272, "part_pm_per_V": 0.5, "kinetic_energy": "67% on S and 33% on Zn"}]}, "r_pm_per_V": {"r33": -2.04, "r13": 0.98, "r51": 0.97, "r22": 0.0}, "electrons_parts_pm_per_V": {"r33": -1.55, "r13": 0.7, "r51": 0.7, "r22": 0.0}, "ions_parts_pm_per_V": {"r33": -0.5, "r13": 0.28, "r51": 0.28, "r22": 0.0}, "refractive_indices_for_light_polarised": {"across c": 2.323, "along c": 2.332}}, "measured": ["Measured on ZnS (wurtzite, P63mc): refractive index 2.25 (at 5000 nm, in the basal plane).", "Measured on ZnS (P63mc): refractive index 2.372 (single crystal, at 589 nm, along c, 298 K, uniaxial crystal).", "Measured on ZnS (P63mc): refractive index 2.356 (single crystal, at 633 nm, along c, uniaxial crystal).", "Measured on ZnS (wurtzite, P63mc): refractive index 2.354 (at 625 nm, in the basal plane).", "Measured on ZnS (P63mc): refractive index 2.368 (at 600 nm, along c, 295 K)."], "ground_state": {"method": "r²SCAN", "program": "dft", "energy_above_hull_meV_per_atom": 0, "magnetic_order": "none"}, "notes_on_the_results": {"notes": ["The electrons' response keeps r²SCAN's own gap, which is about 2.7 eV on its k-mesh, though a mesh can miss the band edges. The cell is clamped, as above its acoustic resonances, so the part that a piezoelectric strain adds is left out.", "The product n³r is largest for about the same light and field as r.", "The ratio of n³r to the clamped permittivity along the field is largest for about the same light and field as r."]}, "run_times": {"this_property": ["r²SCAN DFPT Raman tensors and χ⁽²⁾ with their ground state (28 atoms, 36 k-points, 121-point k-mesh for the density and further k-points of its own for the field's response): 13 min on 16 vCPUs (Intel Xeon).", "r²SCAN DFPT Γ-point phonons, permittivity and Born charges with their ground state (28 atoms, 49 k-points, further k-points of its own for the field's response): 1.7 min on 16 vCPUs (AMD EPYC).", "Together these used 3.9 vCPU-hours."]}}